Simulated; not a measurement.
{"formula": "Rb4OIBr", "space_group": "Cmcm", "property": "Bader charges", "method": {"name": "r²SCAN+rVV10, with Bader's analysis of the density", "program": "our DFT code", "known_error": "In our tests on over 100 crystals, our DFT code's and VASP's mean charges of an element differed by 0.01 e in the median, and by about 0.3 e at most, in perchlorates, where our DFT code's match a calculation with all the electrons."}, "notes": ["A Bader charge is not an oxidation state: in a salt it's usually smaller, and in an alloy it also counts how the atoms share the space.", "Our own script averages the atoms' charges, and gives any maximum of the density on a bond between two like atoms of a non-metal or metalloid to those atoms.", "The values leave out spin–orbit coupling."], "caution": "The crystal's structure or ground state is in some doubt; see the notes after the results.", "structure": {"cell": {"a": 7.681, "b": 17.624, "c": 7.69}, "sites": [["Rb", "4c", 0, 0.0939, 0.25], ["Rb", "4c", 0, 0.3973, 0.25], ["Rb", "8d", 0.25, 0.25, 0], ["O", "4c", 0, 0.2463, 0.25], ["I", "4c", 0, 0.6026, 0.25], ["Br", "4c", 0, 0.8888, 0.25]], "relaxed_in": "r²SCAN+rVV10", "starting_structure": "a calculated one from the Alexandria database"}, "values": {"mean_charges_e": {"Rb": 0.8, "O": -1.51, "I": -0.82, "Br": -0.86}, "mean_basin_volumes_Å3": {"Rb": 29.3, "O": 19.8, "I": 60.7, "Br": 51.4}}, "ground_state": {"method": "r²SCAN+rVV10", "program": "our DFT code", "energy_above_hull_meV_per_atom": 16, "magnetic_order": "none"}, "notes_on_the_results": {"notes": ["The basins leave out 4% of the cell, where the density is under 0.001 electrons per bohr³.", "The remaining notes are on the crystal's structure and ground state.", "At its size, the gap in r²SCAN+rVV10 is typically 20 to 40% too narrow, by our tests, and can be under half the real one."]}, "run_times": {"this_property": ["Our DFT code, r²SCAN+rVV10 single point with Bader charges (14 atoms, 90 k-points): 21 s on 16 vCPUs (Intel Xeon)."]}}